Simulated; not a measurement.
{"formula": "CaNi3", "space_group": "R-3m", "property": "surface energy and work function", "of": {"face": "(1 0 -1 1)", "termination": "half a plane of Ca, with Ni at 0.35 Å beneath it as cut"}, "method": {"name": "r²SCAN on a slab", "program": "dft", "known_error": "In our r²SCAN tests on four faces of Fe and Ni, work functions were 0.25 to 1.0 eV too low, and Fe's mean surface energy matched measurement; other magnets' are untested."}, "notes": ["The slab was started in the crystal's magnetic order, and no other was tried at the face.", "The surface stress is rough: in our test on one face of a metal, it went from 0.8 to 1.9 N/m with the mesh and the thickness.", "The moments are sizes, for each element's outermost atoms, however deep those lie. Each is within a sphere whose radius is about 0.4 of its atom's shortest bond, so a change in that bond at the face changes the value by that alone.", "The cut leaves half of one plane on each side, and a face that ends in a whole plane can have very different values.", "The slab is bare and stoichiometric. A learned potential (PET-OMat) chose its cut and starting positions, from which r²SCAN relaxed it. A reconstruction may have been missed, and no other thickness was tried.", "The remaining notes are on the crystal's structure and ground state.", "r²SCAN can give a metal moments that are too large, or that the real one lacks, and can choose the wrong order."], "caution": "The crystal's structure or ground state is in some doubt; see the notes after the results.", "structure": {"cell": {"a": 4.95, "c": 24.049}, "sites": [["Ca", "3a", 0, 0, 0], ["Ca", "6c", 0, 0, 0.1402], ["Ni", "3b", 0, 0, 0.5], ["Ni", "6c", 0, 0, 0.3322], ["Ni", "18h", 0.1654, 0.8346, 0.4137]], "relaxed_in": "r²SCAN", "starting_structure": "a calculated one from the Materials Project", "slab": {"atoms": 72, "thickness_A": 12.7, "surface_cell": {"a": 8.51, "b": 9.9, "gamma": 73.1}}}, "values": {"surface_energy_J_per_m2": 1.44, "work_function_eV": 2.87, "tensile_surface_stress_averaged_over_directions_N_per_m": 2.2, "outer_atoms_move_out_from_slab_middle_A": {"Ca": -0.14}, "moment_within_spheres_of_topmost_atoms_μB": {"Ni": 0.59}, "their_moment_within_spheres_in_the_crystal_μB": {"Ni": 0.44}}, "ground_state": {"method": "r²SCAN", "program": "dft", "energy_above_hull_meV_per_atom": 0, "magnetic_order": "ferromagnetic", "kind_of_order_is_decided_in_this_method": false}, "notes_on_the_results": {"notes": ["The cut breaks 42.2 Ca–Ni (2.86 to 3.14 Å), 17.4 Ni–Ni (2.39 to 2.86 Å) and 7.4 Ca–Ca (3.13 to 3.37 Å) bonds per nm², for the two new faces together.", "Another cut of this face gives 1.45 J/m², as the mean of its two sides.", "The remaining notes are on the crystal's structure and ground state.", "The magnetic order is undecided, since the lowest states are too close to rank with confidence."]}, "run_times": {"this_property": ["The learned potential PET-OMat, first guess at the structure, which DFT may not use (12 atoms): 13 s on 4 vCPUs (AMD EPYC).", "The learned potential PET-OMat, screening and relaxations of candidate slabs, 3 runs (at most 96 atoms): from 74 s (1 face) to 3.3 min (13 faces) on 16 vCPUs, summing to 6.0 min.", "r²SCAN relaxation in a fixed cell, 2 runs (spin-polarised, cell with vacuum, 4 steps): 42 s (24 atoms, 64 k-points) and 3.1 min (48 atoms, 40 k-points) on 16 vCPUs (AMD EPYC).", "r²SCAN single point, 2 runs (24 atoms, spin-polarised): 5 s (121 k-points, cell with vacuum) and 11 s (693 k-points) on one H100 GPU.", "r²SCAN single point, 4 runs (spin-polarised): from 48 s (12 atoms, 1,089 k-points) to 2.4 min (48 atoms, 77 k-points, cell with vacuum) on 16 vCPUs (AMD EPYC), summing to 7.0 min.", "r²SCAN relaxation in a fixed cell, 3 runs (spin-polarised, cell with vacuum, 4 steps): from 1.8 min (36 atoms, 40 k-points) to 5.7 min (72 atoms, 20 k-points) on 16 vCPUs (AMD EPYC), summing to 12 min.", "r²SCAN single point, 4 runs (spin-polarised): from 1.9 min (36 atoms, 77 k-points, cell with vacuum) to 8.8 min (72 atoms, 42 k-points, cell with vacuum) on 16 vCPUs (AMD EPYC), summing to 18 min.", "Together these used 12 vCPU-hours and 16 s of an H100.", "These runs were for 5 cuts of its faces together."]}}